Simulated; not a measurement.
{"formula": "NiIr2F9", "space_group": "P321", "property": "electric field gradients and quadrupole couplings", "method": {"name": "r²SCAN+U (U = 2.4 eV on Ni)", "program": "our DFT code", "known_error": "These runs use our DFT code's usual PAW data, as the ground state did."}, "notes": ["The gradients are for atoms at rest. Vzz is the tensor's principal value of largest size. A coupling is the size of eQVzz/h, for the isotope's tabulated quadrupole moment Q (Stone, IAEA, INDC(NDS)-0833, 2021). A site's number counts its element's sites in the structure's order.", "Spin–orbit coupling is left out, which can move the gradients at and beside Ir. In our tests it moved some heavy elements' by next to nothing, and Bi's in Bi₂Se₃ by over half.", "The gradients are those of the magnetic state, whose order, uneven filling of the orbitals or slight distortion can give a site a gradient or an asymmetry that the structure's symmetry forbids. Where it makes a site's atoms differ, the largest is given. An NQR line leaves out the hyperfine field of that order, which would split it.", "The gradient at Ir depends on how its open d shell is filled, which spin–orbit coupling, left out here, can change. In our tests on four salts of Fe with nearly degenerate d orbitals, the splittings were mostly 1.6 to 3 times too large.", "The remaining notes are on the crystal's structure and ground state.", "r²SCAN+U can choose the wrong magnetic order, or give one to a crystal that really has none."], "caution": "Some of these results are doubtful; see the notes after them.", "structure": {"cell": {"a": 4.969, "c": 7.185}, "sites": [["Ni", "1a", 0, 0, 0], ["Ir", "2d", "1/3", "2/3", 0.3376], ["F", "3f", 0.6522, 0, 0.5], ["F", "6g", 0.0382, 0.3358, 0.1769]], "relaxed_in": "r²SCAN+U (U = 2.4 eV on Ni)", "starting_structure": "a calculated one, made by putting other elements into a structure from the Materials Project or the Crystallography Open Database and relaxing it with the learned potential PET-OMat"}, "values": {"sites": {"Ni": {"Vzz_1e21_V_per_m2": 2.05, "asymmetry": 0.0, "isotope": "61Ni", "quadrupole_coupling_size_MHz": 8.02, "highest_NQR_line_MHz": 4.01}, "Ir": {"Vzz_1e21_V_per_m2": 17.0, "asymmetry": 0.0, "Vzz_axis": "along c", "isotope": "191Ir", "quadrupole_coupling_size_MHz": 336, "highest_NQR_line_MHz": 168}, "F1": {"Vzz_1e21_V_per_m2": 18.0, "asymmetry": 0.36}, "F2": {"Vzz_1e21_V_per_m2": 19.4, "asymmetry": 0.21}}}, "ground_state": {"method": "r²SCAN+U", "program": "our DFT code", "energy_above_hull_meV_per_atom": 56, "magnetic_order": "ferrimagnetic"}, "notes_on_the_results": {"notes": ["By Löwdin's projections in our DFT code, Ir's d orbitals hold 6.91 electrons, and dxy + dx²−y² − (dxz + dyz)/2 − dz² is +0.27, with z along the axis of Vzz. These counts move charge from anions to cations, so they compare only between sites with like neighbours, and to about 0.03 electron. A positive imbalance makes Vzz more positive, but uneven p orbitals, which aren't counted, often outweigh it.", "The gradient at Ir is less sure than the known error says.", "The gradient at Ni is less sure than the known error says. In our repeats of gradients over 0.3 × 10²¹ V/m² that passed our other checks, our DFT code's and VASP's sizes differed by over a quarter at 17 of 48 sites of Ni, against 4% of the sites of most other elements.", "At Ni, F1 and F2, a coarser mesh of k-points may change the gradient by up to a quarter, or by 0.04 × 10²¹ V/m² where it is small.", "The remaining notes are on the crystal's structure and ground state.", "The electrons with a U may settle in several states, and this is the lowest that a search found in this cell.", "The ground state's Fermi level lies about 0.2 eV below a gap of about 1.9 eV, with 1 hole between them for every 12 atoms.", "The crystal comes out as a metal with its U, which suits insulators: a U favours moments, and an order of charges or orbitals that would open a gap can be missed.", "We don't give the band gap with spin–orbit coupling, which is in doubt."]}, "run_times": {"this_property": ["Our DFT code, r²SCAN+U single point with electric field gradients (12 atoms, 1,521 k-points, spin-polarised): 2.2 min on 4 vCPUs (Intel Xeon).", "Our DFT code, r²SCAN+U single point with electric field gradients on a coarser k-mesh as a check (12 atoms, 700 k-points, spin-polarised): 88 s on 4 vCPUs (Intel Xeon).", "Our DFT code, r²SCAN+U single point (12 atoms, 800 k-points, spin-polarised): 46 s on 16 vCPUs (AMD EPYC).", "Together these used 27 vCPU-minutes."]}}